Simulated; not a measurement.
{"formula": "Ag2ZrF6", "space_group": "P4_2/mnm", "property": "phonon spectrum", "method": {"name": "harmonic phonons by finite displacements in r²SCAN", "program": "Our DFT code for the forces and phonopy 4.13 for the interpolation, with our own scripts for the force constants and sums", "known_error": "In our tests of r²SCAN, 11 of 136 crystals with a measured structure had an imaginary mode, and in 7 crystals whose lowest mode was at 20i to 73i cm⁻¹, VASP's lay within 9 cm⁻¹ of it."}, "notes": ["The force constants are from frozen waves at 6 distinct wavevectors, on a superlattice that is at least 10 Å across.", "The LO–TO splitting is from Born charges and ε∞ found by perturbation theory in our DFT code with r²SCAN.", "The zone's boundary is listed only where a wave doubles the cell.", "The dispersion's lines are in the reciprocal axes of the conventional cell, and run from Γ up to the wave that doubles the primitive cell. A point with * is interpolated, which is least sure for the lowest branches, and can make a real mode imaginary. At ζ = 0 the longitudinal modes have their shift for that direction.", "A negative frequency is an imaginary one.", "The remaining notes are on the crystal's structure and ground state.", "r²SCAN puts Cu's and Ag's filled d levels too high, so such a compound's gap is typically 1 to 2 eV too narrow, and can close."], "caution": "Some of these results are doubtful; see the notes after them.", "structure": {"cell": {"a": 5.303, "c": 10.72}, "sites": [["Ag", "4e", 0, 0, 0.337], ["Zr", "2a", 0, 0, 0], ["F", "4f", 0.2686, 0.2686, 0], ["F", "8j", 0.3159, 0.3159, 0.3622]], "relaxed_in": "r²SCAN", "starting_structure": "a calculated one from the Alexandria database"}, "values": {"has_imaginary_modes": true, "most_imaginary_frequency_cm-1": -26, "most_imaginary_at": "Γ", "highest_frequency_cm-1": 577, "optical_frequencies_at_gamma_cm-1": [-26, -12, 24, 24, 26, 26, 56, 64, 64, 75, 75, 93, 93, 95, 105, 106, 107, 107, 114, 114, 123, 156, 156, 163, 163, 173, 173, 188, 188, 196, 208, 208, 212, 221, 221, 236, 237, 241, 285, 447, 449, 453, 453, 457, 457, 462, 465, 465, 554, 576, 577], "frequencies_at_zone_boundary_cm-1": {"Z": [-21, -21, 11, 11, 14, 14, 29, 29, 61, 61, 62, 62, 77, 77, 81, 81, 91, 91, 106, 106, 110, 110, 138, 138, 154, 154, 163, 163, 175, 175, 187, 187, 207, 207, 210, 210, 221, 221, 236, 236, 280, 280, 448, 448, 452, 452, 461, 461, 463, 463, 555, 555, 577, 577], "M": [-12, -12, 16, 16, 31, 31, 39, 39, 50, 50, 65, 65, 68, 68, 90, 90, 97, 97, 97, 97, 102, 102, 114, 114, 154, 154, 167, 167, 172, 172, 183, 183, 205, 205, 213, 213, 234, 234, 251, 251, 252, 252, 456, 456, 464, 464, 476, 476, 484, 484, 496, 496, 568, 568], "A": [-9, -9, 19, 19, 25, 25, 50, 50, 60, 60, 67, 67, 71, 71, 76, 76, 89, 89, 97, 97, 99, 99, 122, 122, 155, 155, 168, 168, 171, 171, 183, 183, 206, 206, 212, 212, 234, 234, 247, 247, 256, 256, 454, 454, 470, 470, 470, 470, 478, 478, 501, 501, 568, 568], "R": [15, 15, 34, 34, 38, 38, 54, 54, 58, 58, 70, 70, 71, 71, 92, 92, 95, 95, 104, 104, 107, 107, 123, 123, 136, 136, 137, 137, 172, 172, 190, 190, 200, 200, 211, 211, 239, 239, 249, 249, 258, 258, 444, 444, 453, 453, 462, 462, 477, 477, 550, 550, 573, 573], "X": [23, 23, 34, 34, 37, 37, 43, 43, 62, 62, 70, 70, 73, 73, 92, 92, 93, 93, 103, 103, 113, 113, 120, 120, 133, 133, 139, 139, 180, 180, 185, 185, 200, 200, 210, 210, 234, 234, 255, 255, 256, 256, 445, 445, 452, 452, 454, 454, 492, 492, 545, 545, 573, 573]}, "dispersion_cm-1": {"(ζ, 0, 0)": {"ζ = 0": [-26, -12, 0, 0, 0, 24, 24, 26, 26, 56, 64, 64, 75, 86, 93, 95, 103, 105, 106, 107, 107, 114, 114, 123, 156, 156, 163, 165, 173, 186, 188, 196, 201, 208, 208, 212, 221, 221, 236, 237, 241, 285, 447, 449, 453, 453, 457, 462, 465, 465, 554, 564, 576, 577], "ζ = 1/4*": [12, 15, 19, 27, 29, 30, 33, 44, 50, 52, 66, 68, 75, 77, 90, 95, 98, 104, 105, 107, 108, 110, 117, 124, 137, 144, 156, 157, 175, 183, 188, 191, 200, 200, 209, 213, 227, 228, 245, 246, 250, 271, 440, 446, 451, 454, 455, 462, 469, 506, 530, 561, 575, 575], "ζ = 1/2": [23, 23, 34, 34, 37, 37, 43, 43, 62, 62, 70, 70, 73, 73, 92, 92, 93, 93, 103, 103, 113, 113, 120, 120, 133, 133, 139, 139, 180, 180, 185, 185, 200, 200, 210, 210, 234, 234, 255, 255, 256, 256, 445, 445, 452, 452, 454, 454, 492, 492, 545, 545, 573, 573]}, "(ζ, ζ, 0)": {"ζ = 0": [-26, -12, 0, 0, 0, 24, 24, 26, 26, 56, 64, 64, 75, 86, 93, 95, 103, 105, 106, 107, 107, 114, 114, 123, 156, 156, 163, 165, 173, 186, 188, 196, 201, 208, 208, 212, 221, 221, 236, 237, 241, 285, 447, 449, 453, 453, 457, 462, 465, 465, 554, 564, 576, 577], "ζ = 1/4*": [16, 17, 18, 23, 32, 36, 39, 41, 50, 64, 66, 70, 73, 76, 91, 92, 98, 98, 99, 104, 107, 114, 116, 116, 129, 139, 155, 170, 172, 176, 186, 194, 198, 205, 209, 214, 228, 229, 246, 246, 258, 264, 441, 452, 452, 454, 461, 471, 473, 506, 514, 544, 571, 575], "ζ = 1/2": [-12, -12, 16, 16, 31, 31, 39, 39, 50, 50, 65, 65, 68, 68, 90, 90, 97, 97, 97, 97, 102, 102, 114, 114, 154, 154, 167, 167, 172, 172, 183, 183, 205, 205, 213, 213, 234, 234, 251, 251, 252, 252, 456, 456, 464, 464, 476, 476, 484, 484, 496, 496, 568, 568]}, "(0, 0, ζ)": {"ζ = 0": [-26, -12, 0, 0, 0, 24, 24, 26, 26, 56, 64, 64, 75, 75, 93, 93, 95, 105, 106, 107, 107, 114, 114, 144, 156, 156, 163, 163, 173, 173, 188, 188, 196, 208, 212, 218, 221, 221, 236, 237, 273, 285, 447, 449, 453, 453, 457, 457, 465, 465, 554, 555, 576, 577], "ζ = 1/4*": [-25, -15, 6, 6, 19, 19, 28, 28, 31, 62, 63, 63, 78, 78, 88, 90, 92, 92, 106, 106, 106, 113, 128, 143, 155, 155, 163, 163, 174, 174, 188, 188, 199, 209, 211, 215, 221, 221, 236, 236, 276, 283, 448, 448, 452, 452, 459, 459, 465, 465, 554, 555, 576, 577], "ζ = 1/2": [-21, -21, 11, 11, 14, 14, 29, 29, 61, 61, 62, 62, 77, 77, 81, 81, 91, 91, 106, 106, 110, 110, 138, 138, 154, 154, 163, 163, 175, 175, 187, 187, 207, 207, 210, 210, 221, 221, 236, 236, 280, 280, 448, 448, 452, 452, 461, 461, 463, 463, 555, 555, 577, 577]}}, "density_of_states": {"bin_width_cm-1": 40, "percent_of_modes": [12, 14, 17, 8, 10, 10, 7, 0, 0, 0, 1, 12, 3, 3, 4], "percent_imaginary": 0.6}, "mean_frequency_cm-1": null, "zero_point_energy_meV_per_atom": null, "vibrational_entropy_J_per_K_mol_atoms": null, "isochoric_heat_capacity_J_per_K_mol_atoms": null}, "ground_state": {"method": "r²SCAN", "program": "our DFT code", "energy_above_hull_meV_per_atom": 53, "magnetic_order": "none"}, "notes_on_the_results": {"notes": ["There are imaginary modes at 4 of the 6 wavevectors that were calculated. The lowest calculated mode is 26i cm⁻¹ at Γ. It has 100% of its kinetic energy on F, and moves the atoms mostly perpendicular to c. F moves furthest. So the crystal would distort at 0 K, unless zero-point motion prevents it. Heat can make such a structure stable, which harmonic phonons can't show.", "The optical frequencies at Γ are without the shift of the longitudinal modes, which takes none above the highest.", "The sums over the modes don't count as values, since they need every mode to be real. With every imaginary mode, which is 0.6% of all, taken as a real one of the same size, the sums over the zone give a mean frequency of 207 cm⁻¹, a zero-point energy of 38.5 meV per atom, and at 298 K an entropy of 36.2 and a heat capacity of 22.2 J/(K·mol of atoms). The lowest gap in the spectrum runs from 285 to 434 cm⁻¹.", "The remaining notes are on the crystal's structure and ground state.", "The crystal lies 53 meV per atom above another structure of this formula, one built by analogy with a form of K₂ZrF₆, in space group C2/c."]}, "run_times": {"this_property": ["Our DFT code, r²SCAN single point (18 atoms, 64 k-points): 13 s on 4 vCPUs (AMD EPYC).", "Our DFT code, r²SCAN single point, 41 runs: from 8 s (18 atoms, 64 k-points) to 51 s (36 atoms, 32 k-points) on 16 vCPUs (AMD EPYC), summing to 14 min.", "Our DFT code, r²SCAN DFPT permittivity and Born charges with their ground state (18 atoms, 75 k-points, further k-points of its own for the field's response): 23 s on 16 vCPUs (AMD EPYC).", "phonopy, phonon spectrum and thermal properties from given force constants (18 atoms): 3 s on 4 vCPUs (AMD EPYC).", "phonopy, phonon density of states from given force constants (18 atoms): 2 s on 4 vCPUs (AMD EPYC).", "phonopy, phonon dispersion from given force constants (18 atoms): 2 s on 4 vCPUs (AMD EPYC).", "Together these used 3.9 vCPU-hours."]}}